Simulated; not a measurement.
{"formula": "CaAg2RuF8", "space_group": "P2/m", "property": "Bader charges", "method": {"name": "r²SCAN, with Bader's analysis of the density", "program": "our DFT code", "known_error": "In our tests on over 100 crystals, our DFT code's and VASP's mean charges of an element differed by 0.01 e in the median, and by about 0.3 e at most, in perchlorates, where our DFT code's match a calculation with all the electrons."}, "notes": ["Sites are numbered by element in the order of the structure's list, and are given only where an element's atoms differ by 0.05 e or more.", "A Bader charge is not an oxidation state: in a salt it's usually smaller, and in an alloy it also counts how the atoms share the space.", "Our own script averages the atoms' charges, and gives any maximum of the density on a bond between two like atoms of a non-metal or metalloid to those atoms.", "The remaining notes are on the crystal's structure and ground state.", "r²SCAN can choose the wrong magnetic order, or give one to a crystal that really has none."], "caution": "The crystal's structure or ground state is in some doubt; see the notes after the results.", "values": {"mean_charges_e": {"Ag": 0.84, "Ca": 1.71, "Ru": 2.15, "F": -0.69}, "charges_of_unlike_sites_e": {"F1": -0.79, "F2": -0.62, "F3": -0.68}, "mean_basin_volumes_Å3": {"Ag": 19.6, "Ca": 12.4, "Ru": 10.8, "F": 13.7}}, "structure": {"cell": {"a": 4.362, "b": 7.057, "c": 5.662, "beta": 94.44}, "sites": [["Ag", "2i", 0, 0.2517, 0], ["Ca", "1g", 0.5, 0, 0.5], ["Ru", "1h", 0.5, 0.5, 0.5], ["F", "2m", 0.0698, 0, 0.2659], ["F", "2n", 0.1357, 0.5, 0.2971], ["F", "4o", 0.3849, 0.2872, 0.6996]], "relaxed_in": "r²SCAN", "starting_structure": "a calculated one from the Alexandria database"}, "ground_state": {"method": "r²SCAN", "program": "our DFT code", "energy_above_hull_meV_per_atom": 64, "magnetic_order": "antiferromagnetic"}, "notes_on_the_results": {"notes": ["The remaining notes are on the crystal's structure and ground state.", "The crystal's relaxation moved far from the starting structure.", "Without a U, the gap in r²SCAN of a compound with moments on an open d shell can be several times too narrow.", "The ground state leaves out spin–orbit coupling, which is strong on Ru, and can change or remove the moments, and with them the order and any gap."]}, "run_times": {"this_property": ["Our DFT code, r²SCAN single point with Bader charges (24 atoms, 120 k-points, spin-polarised): 46 s on 16 vCPUs (AMD EPYC)."]}}